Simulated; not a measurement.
{"formula": "LiInS2", "space_group": "Pna2_1", "property": "Seebeck coefficient against doping and temperature", "of": {"carriers": "holes"}, "method": {"name": "Boltzmann equation at a constant relaxation time, on HSE06's bands with spin–orbit coupling, as our own script fitted them to its levels and r²SCAN's", "program": "The DFT code and BoltzTraP2 26.3.1", "known_error": "In our only tests with gaps over 1 eV in r²SCAN, on three oxides and TiCoSb, whose gaps reach 2.2 eV, it fell short of all 14 measured coefficients, typically by a third. Our checks add no k-points between the lines that a note describes, so a value can occasionally be off by several times what they show, above all where many bands cross near an edge, as in a supercell."}, "notes": ["Each mass is that of one parabolic band with as many holes and the same conductivity or Seebeck coefficient.", "The values without an axis are for grains of all orientations side by side.", "While one sign of carrier conducts, the coefficient depends on how the relaxation time changes with energy, and not on its length. The second set of values has scattering in proportion to the density of states, which in doped crystals missed measurements by more, nearly always falling short, and sometimes had the wrong sign.", "Doping only moves the Fermi level in the static crystal's bands, which is crude at 10²¹ per cm³. Phonon drag and polarons are left out, and whether the crystal can be so doped or so heated isn't calculated.", "The remaining notes are on the crystal's structure and ground state.", "The gap in r²SCAN is typically 20 to 30% too narrow, by our tests."], "caution": "Some of these results are doubtful; see the notes after them.", "values": {"net_doping_per_cm3": [1e+18, 1e+19, 1e+20, 1e+21], "seebeck_coefficient_microvolt_per_K": {"300 K": [582, 386, 204, 82], "600 K": [699, 501, 308, 138], "900 K": [756, 558, 361, 176]}, "seebeck_coefficient_with_scattering_by_density_of_states_microvolt_per_K": {"300 K": [496, 302, 132, 44], "600 K": [615, 417, 228, 84], "900 K": [681, 483, 289, 118]}, "seebeck_coefficient_by_axis_microvolt_per_K": {"a": {"300 K": [575, 379, 200, 82], "600 K": [696, 498, 305, 139], "900 K": [754, 556, 359, 174]}, "b": {"300 K": [597, 400, 215, 82], "600 K": [702, 504, 309, 131], "900 K": [753, 555, 358, 169]}, "c": {"300 K": [578, 382, 201, 83], "600 K": [699, 502, 309, 144], "900 K": [760, 562, 366, 181]}}, "conductivity_over_relaxation_time_1e18_per_ohm_m_s": {"300 K": [0.019, 0.19, 1.8, 16], "600 K": [0.017, 0.17, 1.7, 16], "900 K": [0.015, 0.15, 1.5, 14]}, "conductivity_over_relaxation_time_by_axis_1e18_per_ohm_m_s": {"a": {"300 K": [0.02, 0.2, 1.9, 16], "600 K": [0.017, 0.17, 1.7, 16], "900 K": [0.016, 0.16, 1.5, 14]}, "b": {"300 K": [0.014, 0.14, 1.4, 14], "600 K": [0.014, 0.14, 1.4, 13], "900 K": [0.013, 0.12, 1.2, 12]}, "c": {"300 K": [0.022, 0.22, 2.1, 19], "600 K": [0.02, 0.2, 2.0, 18], "900 K": [0.018, 0.18, 1.8, 17]}}, "fermi_level_below_the_valence_band_top_eV": {"300 K": [-0.1, -0.04, 0.03, 0.16], "600 K": [-0.27, -0.16, -0.03, 0.13], "900 K": [-0.47, -0.3, -0.11, 0.1]}, "conductivity_mass_in_electron_masses": {"300 K": [1.5, 1.5, 1.5, 1.7], "600 K": [1.7, 1.7, 1.7, 1.8], "900 K": [1.8, 1.8, 1.8, 2.0]}, "seebeck_mass_in_electron_masses": {"300 K": [2.0, 2.0, 2.2, 2.9], "600 K": [2.5, 2.5, 2.5, 2.7], "900 K": [2.5, 2.6, 2.6, 2.6]}, "highest_power_factor_over_relaxation_time_1e10_W_per_m_K2_s": {"300 K": 11, "600 K": 30, "900 K": 44}, "doping_at_that_power_factor_per_cm3": {"300 K": 9e+20, "600 K": 1e+21, "900 K": 1e+21}, "seebeck_coefficient_at_that_power_factor_microvolt_per_K": {"300 K": 87, "600 K": 138, "900 K": 176}, "with_a_coefficient_of_at_least_100_microvolt_per_K": {"highest_power_factor_over_relaxation_time_1e10_W_per_m_K2_s": {"300 K": 11}, "doping_at_that_power_factor_per_cm3": {"300 K": 7e+20}, "seebeck_coefficient_at_that_power_factor_microvolt_per_K": {"300 K": 100}}, "gap_of_these_bands_eV": 3.3}, "structure": {"cell": {"a": 6.934, "b": 8.095, "c": 6.527}, "sites": [["Li", "4a", 0.0852, 0.1242, 0], ["In", "4a", 0.0812, 0.6256, 0.0019], ["S", "4a", 0.081, 0.6279, 0.3818], ["S", "4a", 0.083, 0.1231, 0.3751]], "relaxed_in": "r²SCAN", "starting_structure": "a measured one from the Crystallography Open Database"}, "ground_state": {"method": "r²SCAN", "program": "dft", "energy_above_hull_meV_per_atom": 0, "magnetic_order": "none"}, "notes_on_the_results": {"notes": ["The bands are r²SCAN's, corrected by a fit to HSE06's own levels at 36 k-points. Near the edges the fit misses a point that is left out of it by about 2 meV, on average.", "The bands have a gap of 3.30 eV, against a gap of 2.74 eV in r²SCAN with spin–orbit coupling.", "Within 0.3 eV of their top, the valence bands have maxima at Γ (one valley), at Γ (one valley, 0.03 eV lower) and at Γ (one valley, 0.11 eV lower).", "The sums count the calculated bands' states within 1.2 eV of the band edges, with BoltzTraP2's limit on the Fermi function's argument (fd._FD_XMAX) set to 60. For the second set, our script finds the mean squared velocity at each energy in bins of 0.005 meV, on up to eight randomly shifted k-meshes.", "BoltzTraP2 interpolated the bands from 295 k-points that symmetry leaves distinct, and misses further points near the edges by about 1 meV. The crystal's lattice planes lie up to 8.1 Å apart, so each k-point near a band edge was put on a line of 12 across the zone, at right angles to those planes. As a check, the sums were repeated with lines of half as many, and with a Fourier series that is smoother from one line to the next, each time with other random shifts. That changes the given tables of Seebeck coefficients and conductivities by 1% or less, with a coefficient's size taken as at least 86 μV/K and at most 500.", "The highest power factor is sought among the dopings of 10¹⁷ to 10²¹ per cm³ that give the coefficient the carriers' own sign, and leave the Fermi level within 0.5 eV of the gap. At 600 and 900 K it is still rising at one of those limits. At 300 K its coefficient is under 100 μV/K in size, so the carriers' own conduction of heat would leave a poor thermoelectric."]}, "run_times": {"this_property": ["r²SCAN+SOC single point with band energies, 4 runs (16 atoms, 36 k-points): from 16 s (bands at 6 k-points) to 40 s (bands at 54 k-points) on 16 vCPUs (AMD EPYC), summing to 1.8 min.", "Gaussian-process model of a hybrid's correction to the bands, 3 runs: 1 to 2 s each on 4 vCPUs (AMD EPYC), summing to 4 s.", "HSE06+SOC single point with band energies, 2 runs (16 atoms, 12 k-points, light settings): 3.3 min (bands at 12 k-points) and 4.3 min (bands at 18 k-points) on 16 vCPUs (AMD EPYC).", "r²SCAN+SOC single point with band energies, 2 runs (16 atoms, 36 k-points, bands at 104 k-points): 2.1 to 2.2 min each on 16 vCPUs (Intel Xeon).", "BoltzTraP2, band interpolation and Boltzmann transport, 3 runs (16 atoms, 28 bands): from 26 s to 33 s (both of those: 295 irreducible k-points) on 4 vCPUs (AMD EPYC), summing to 90 s.", "BoltzTraP2, band interpolation and search for valleys (16 atoms, 28 bands, 93 irreducible k-points): 4 s on 4 vCPUs (AMD EPYC).", "Together these used 3.8 vCPU-hours."]}}